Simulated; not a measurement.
{"property": "how strain changes a hop's barrier", "host": "zinc-blende InP", "formula": "InP", "defect": "an interstitial Si", "symbol": "Si_i", "method": "Plane-wave PAW DFT, in a supercell of 256 sites with one k-point away from Γ, Gaussian smearing of 0.01 eV and no symmetry, at 0 K and without vibrations, dispersion or spin–orbit coupling. The starts are the lowest form and the highest saddle of the lowest path for long-range travel that a search with elastic bands had found in r²SCAN, without strain and with an older build. r²SCAN relaxed the atoms to 0.005 eV/Å without strain, and to 0.01 at each strain of the series. The saddle, to twice those forces, came from a minimum-mode search that tested its curvature and order once but not its ends, and was mostly followed by relaxations across that mode and our own Newton steps along it. HSE06 and PBEsol each moved the atoms again, without strain. Each method has its own lattice and elastic constants, and its cutoff's middle is 450 eV in r²SCAN, 390 eV in HSE06 and 390 eV in PBEsol. Each relaxed cell was searched for lower electronic states. A strained one starts from the unstrained structure and magnetic order, so another form may come lower under strain. Dipoles come from the stress less the perfect supercell's, averaged over the defect's own symmetry. Charged formation energies have Kumagai and Oba's correction, with r²SCAN's static permittivity and its slope in the strain. Their dipoles take the band edge's own slope, in place of the program's estimated offset. A barrier is a plain difference of energies.", "known_error": "This kind missed its check against measurements. The main methods missed five measured migration volumes, all small, by 93% of their mean size on average. Only one was in a host with a gap, germanium, where r²SCAN has the right sign but over twice the size. No saddle's anisotropy was checked. A migration volume can depend on the supercell's size, mostly in oxides and Ge. In r²SCAN a larger supercell changed 13 of 77 migration volumes by over 10% and 0.5 Å³, with a median of 19% among those. Ten of them were among the 32 in oxides, and two among the five in Ge.", "definitions": "Strain and stress are positive in tension. The conventional cell's a lies along x and its b in the plane of x and y, and tensors are listed as xx, yy, zz, yz, xz and xy. The elastic dipole is minus the formation energy's slope in the strain, with the atoms' chemical potentials fixed. The relaxation volume is that energy's slope in the pressure, where 1 Å³ is 6.24 meV/GPa. It's the crystal's change of volume at a fixed number of sites. An atom's listed neighbours are only its nearest, and may leave out bonds that are over about a tenth longer. A charged defect's values depend on where its electrons go, and have the Fermi level tied to the valence band's top unless they name the conduction band. Where a strain splits either edge, dipoles and slopes take its mean. The barrier is the saddle's energy over the lowest form's, which needn't lie beside it, and leaves out the defect's formation. The migration dipole is the saddle's less the mean over the lowest form's orientations, and a positive migration volume means that pressure raises the barrier. Under biaxial strain the crystal is a film on the named plane with a free face, and under uniaxial stress a bar along the named direction with free sides, both by linear elasticity. Slopes are for the printed orientation under each equivalent plane or direction. The series takes at each sign the one that lowers the energy most, as if the defect could turn, and does so for the form and the saddle separately, so it gives the easiest copy of this hop, which needn't be enough for long-range travel. The barrier's slopes hold only while a strain splits the lowest form's orientations by less than kT.", "notes": ["Another saddle on the path lay within 0.15 eV of this one, and could become the highest under strain.", "This charge needn't be the stable one at a given Fermi level."], "host_crystal": {"space_group": "F-43m", "a_b_c_Å": {"r²SCAN": [5.907, 5.907, 5.907], "HSE06": [5.902, 5.902, 5.902], "PBEsol": [5.878, 5.878, 5.878]}, "volume_per_atom_Å3": {"r²SCAN": 25.76, "HSE06": 25.7, "PBEsol": 25.39}, "bulk_modulus_GPa": {"r²SCAN": 68, "HSE06": 69, "PBEsol": 67}, "elastic_constants_in_r²SCAN_GPa": {"C11": 98, "C12": 53, "C44": 46}, "band_gap_eV": {"r²SCAN": 1.03, "HSE06": 1.36, "PBEsol": 0.57}, "gap_under_pressure_meV_per_GPa": {"r²SCAN": 85.5, "HSE06": 88.5, "PBEsol": 80.2}}, "lowest_form": {"charge": 2, "net_spin_μB": 0, "structure_in_r²SCAN": {"point_group_within_0.04_Å": "-43m", "in_words": "One Si lies between the sites, with 4 P at 2.43 Å.", "nearest_atoms_Å": ["Si 0.00 0.00 0.00", "P -1.41 -1.41 1.41", "P 1.41 1.41 1.41", "P 1.41 -1.41 -1.41", "P -1.41 1.41 -1.41"]}, "Bader_charges_and_volumes_in_r²SCAN": "Si +0.77 e and 15.0 Å³; the perfect host's In +0.98 e and 21.6 Å³; the perfect host's P -0.98 e and 30.0 Å³", "elastic_dipole_eV": {"r²SCAN": [9.3, 9.3, 9.3, 0.0, 0.0, 0.0], "HSE06": [9.2, 9.2, 9.2, 0.0, 0.0, 0.0], "PBEsol": [9.0, 9.0, 9.0, 0.0, 0.0, 0.0]}, "relaxation_volume_Å3": {"r²SCAN": 21.7, "HSE06": 21.3, "PBEsol": 21.6}, "relaxation_volume_with_the_Fermi_level_at_the_conduction_band_Å3": {"r²SCAN": 49.1, "HSE06": 49.6, "PBEsol": 47.3}}, "saddle": {"charge": 2, "net_spin_μB": 0, "structure_in_r²SCAN": {"point_group_within_0.04_Å": "1", "in_words": "One Si lies between the sites, with 2 P at 2.17 to 2.31 Å and 2 In at 2.64 to 2.75 Å. One P has 1 Si at 2.17 Å and 3 In at 2.60 to 2.69 Å, and lies 0.80 Å from a site of P, which in the perfect crystal has 4 neighbours at a mean 2.56 Å. The host's other largest moves are In by 0.67 Å, In by 0.58 Å, P by 0.51 Å and P by 0.41 Å.", "nearest_atoms_Å": ["Si 0.38 1.02 0.04", "P -0.38 -1.02 -0.04", "P 0.18 2.04 -2.02", "In -1.48 -2.14 2.03", "In 1.59 -2.30 -1.18", "In 1.78 1.29 2.26", "In -2.06 0.76 -1.19", "P -3.19 -0.81 -2.68"]}, "Bader_charges_and_volumes_in_r²SCAN": "Si +0.97 e and 17.6 Å³; P -1.32 e and 30.7 Å³", "elastic_dipole_eV": {"r²SCAN": [14.7, 12.9, 11.0, 6.6, 1.7, 3.6], "HSE06": [14.8, 13.0, 11.7, 6.5, 2.0, 3.1], "PBEsol": [13.7, 11.6, 9.6, 5.8, 1.7, 3.6]}, "relaxation_volume_Å3": {"r²SCAN": 30.3, "HSE06": 30.5, "PBEsol": 27.9}, "relaxation_volume_with_the_Fermi_level_at_the_conduction_band_Å3": {"r²SCAN": 57.6, "HSE06": 58.8, "PBEsol": 53.6}}, "hop": {"largest_moves_between_its_ends": "Si by (-0.2, 1.4, 0.2) Å and P by (0.7, 0.7, 0.6) Å", "barrier_eV": {"r²SCAN": 1.27, "HSE06": 1.3, "PBEsol": 1.46}, "migration_dipole_eV": {"r²SCAN": [5.5, 3.7, 1.8, 6.6, 1.7, 3.6], "HSE06": [5.6, 3.8, 2.6, 6.5, 2.0, 3.1], "PBEsol": [4.8, 2.6, 0.6, 5.8, 1.7, 3.6]}, "migration_volume_Å3": {"r²SCAN": 8.5, "HSE06": 9.2, "PBEsol": 6.4}, "slopes_of_the_barrier": {"meV_per_%_of_biaxial_strain": {"(0 0 1)": {"r²SCAN": -72, "HSE06": -67, "PBEsol": -67}, "(0 1 0)": {"r²SCAN": -33, "HSE06": -40, "PBEsol": -24}, "(1 0 0)": {"r²SCAN": 6, "HSE06": -4, "PBEsol": 21}}, "meV_per_%_of_strain_under_uniaxial_stress": {"[1 1 0]": {"r²SCAN": -72, "HSE06": -64, "PBEsol": -70}, "[1 -1 0], [1 0 -1]": {"r²SCAN": 1, "HSE06": -1, "PBEsol": 4}, "[0 1 1]": {"r²SCAN": -64, "HSE06": -68, "PBEsol": -49}, "[0 1 -1]": {"r²SCAN": 70, "HSE06": 63, "PBEsol": 69}, "[1 0 1]": {"r²SCAN": -34, "HSE06": -40, "PBEsol": -29}}}, "classical_rates_with_an_assumed_prefactor_of_1e13_per_s": {"at_400_°C": {"log10_of_hops_per_s": {"r²SCAN": 3.5, "HSE06": 3.3, "PBEsol": 2.1}, "factor_at_1_GPa_of_pressure": {"r²SCAN": 0.4, "HSE06": 0.37, "PBEsol": 0.5}, "range_of_the_methods_in_decades": 1.4}}}, "agreement_of_the_methods": "Each of the defect's volumes and slopes has 3 methods. Of the 12 that aren't close to zero, they differ on the sign of 1 (the biaxial slope for the barrier on (1 0 0)), and their range is a median 10% of the largest size.", "series_in_r²SCAN": {"hydrostatic_pressure": {"volume_change_%": [-1.5, 0.0, 1.5], "pressure_GPa": [1.06, 0.0, -0.99], "lowest_form": {"mean_distance_from_Si_to_its_4_nearest_P_Å": [2.425, 2.434, 2.441]}, "saddle": {"mean_distance_from_Si_to_its_2_nearest_P_Å": [2.243, 2.244, 2.247]}, "barrier_eV": [1.323, 1.271, 1.214]}, "biaxial_strain_on_(0 0 1)_unless_another_is_named": {"strain_%": [-2.0, -1.0, 0.0, 1.0, 2.0], "stress_GPa": [-1.98, -0.96, 0.0, 0.9, 1.75], "volume_change_per_unit_strain": 0.91, "lowest_form": {"mean_distance_from_Si_to_its_4_nearest_P_Å": [2.423, 2.428, 2.434, 2.438, 2.442]}, "saddle": {"plane": ["(1 0 0)", "(1 0 0)", null, "(0 0 1)", "(0 0 1)"], "mean_distance_from_Si_to_its_2_nearest_P_Å": [2.25, 2.252, 2.244, 2.255, 2.265]}, "barrier_eV": [1.23, 1.257, 1.271, 1.201, 1.137]}, "uniaxial_stress_along_[1 1 0]_unless_another_is_named": {"strain_%": [-1.0, 0.0, 1.0], "stress_GPa": [-0.94, 0.0, 0.91], "volume_change_per_unit_strain": 0.45, "lowest_form": {"mean_distance_from_Si_to_its_4_nearest_P_Å": [2.431, 2.434, 2.436]}, "saddle": {"direction": ["[0 1 -1]", null, "[1 1 0]"], "mean_distance_from_Si_to_its_2_nearest_P_Å": [2.243, 2.244, 2.255]}, "barrier_eV": [1.199, 1.271, 1.199]}}, "run_times": ["r²SCAN relaxation and search for lower states of the perfect supercell, in the DFT code (256 atoms): 167 s on 32 vCPUs (AMD EPYC).", "r²SCAN relaxation and search for lower states, in the DFT code (257 atoms): 251 s on 32 vCPUs (Intel Xeon).", "r²SCAN relaxations and searches for lower states under strain of the perfect supercell, in the DFT code, 5 runs (256 atoms): 262 to 556 s each on 32 vCPUs (AMD EPYC).", "r²SCAN relaxations and searches for lower states under strain, in the DFT code (257 atoms): 1,217 s on 32 vCPUs (AMD EPYC).", "r²SCAN saddle search and search for lower states, in the DFT code (257 atoms): 1,988 s on 32 vCPUs (Intel Xeon).", "r²SCAN saddle searches and searches for lower states under strain, in the DFT code (257 atoms): 2,993 s on 32 vCPUs (AMD EPYC).", "HSE06 relaxation and search for lower states of the perfect supercell, in the DFT code (256 atoms): 72 s on one H200.", "HSE06 relaxation and search for lower states, in the DFT code (257 atoms): 64 s on one H200.", "HSE06 saddle search and search for lower states, in the DFT code (257 atoms): 89 s on one H200.", "PBEsol relaxation and search for lower states of the perfect supercell, in the DFT code (256 atoms): 129 s on 32 vCPUs (AMD EPYC).", "PBEsol relaxation and search for lower states, in the DFT code (257 atoms): 177 s on 32 vCPUs (AMD EPYC).", "PBEsol saddle search and search for lower states, in the DFT code (257 atoms): 290 s on 32 vCPUs (Intel Xeon)."]}